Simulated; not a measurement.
{"formula": "AgMg2AlTe4", "space_group": "I-42m", "property": "orbital make-up of the electronic states", "method": {"name": "r²SCAN+rVV10, with Löwdin's projections of the states", "program": "our DFT code", "known_error": "In our tests on 61 crystals, our DFT code and VASP agreed within 0.05 eV on a centre and 1 point on a share nine times in ten, but another choice of orbitals often changes a share by 10 to 60% of itself, and typically moves a centre by 0.1 eV, or by 0.3 for an early metal's d and 0.7 for a metal's p."}, "notes": ["Our DFT code projects the states on free atoms' orbitals, made orthogonal by Löwdin's method, and our own script averages over energy, so counts and shares are approximate.", "A shell's centre is the mean energy of the middle 80% of its filled states, over all its element's atoms, and its marks are the means around their 10% and 90% points. Its count includes its share of the bonds, so a formally empty shell has one too.", "Energies are from the valence-band top, and states are counted down to −12 eV, or −17 for Al 3p, Te 5s and Te 5p. A shell may have gaps between its marks, so its centre is a mean and needn't be a level. Weight in a distant band can pull a mark far out, and the centre too.", "The shares of the highest filled and the lowest empty state are means over any states that are degenerate with them. Those within 0.3 eV can differ, since a flatter band nearby can outweigh that state.", "These states are calculated without spin–orbit coupling, which would split Te 5p.", "The remaining notes are on the crystal's structure and ground state.", "r²SCAN+rVV10 puts Cu's and Ag's filled d levels too high, so such a compound's gap is typically 0.6 to 1.1 eV too narrow, and can close.", "With spin–orbit coupling a gap in r²SCAN+rVV10 is usually too narrow, so it needn't be nearer the real one than the gap without."], "caution": "Some of these results are doubtful; see the notes after them.", "structure": {"cell": {"a": 6.401, "c": 12.419}, "sites": [["Ag", "2a", 0, 0, 0], ["Mg", "4d", 0, 0.5, 0.25], ["Al", "2b", 0, 0, 0.5], ["Te", "8i", 0.2379, 0.2379, 0.3795]], "relaxed_in": "r²SCAN+rVV10", "starting_structure": "a calculated one from the Alexandria database"}, "values": {"filled_shells": {"Ag 4d": {"electrons_per_atom": 9.9, "centre_eV": -3.21, "lower_mark_eV": -3.8, "upper_mark_eV": -1.4}, "Al 3p": {"electrons_per_atom": 1.8, "centre_eV": null, "lower_mark_eV": null, "upper_mark_eV": -1.6}, "Te 5s": {"electrons_per_atom": 1.8, "centre_eV": -10.62, "lower_mark_eV": -11.1, "upper_mark_eV": -8.6}, "Te 5p": {"electrons_per_atom": 4.9, "centre_eV": -2.04, "lower_mark_eV": -4.0, "upper_mark_eV": -0.4}}, "shares_within_0.3_eV_of_the_valence_band_top_percent": {"Te 5p": 82, "Ag 4d": 13, "the rest": 4}, "shares_within_0.3_eV_of_the_conduction_band_bottom_percent": {"Te 5s": 22, "Te 5p": 12, "Al 3p": 4, "the rest": 62}, "shares_of_the_highest_filled_state_percent": {"Te 5p": 86, "Ag 4d": 11, "the rest": 3}, "shares_of_the_lowest_empty_state_percent": {"Te 5s": 28, "Te 5p": 5, "the rest": 67}}, "ground_state": {"method": "r²SCAN+rVV10", "program": "our DFT code", "energy_above_hull_meV_per_atom": 6, "magnetic_order": "none"}, "notes_on_the_results": {"notes": ["Part of Al 3p lies far down, among the s bands, which pull its lower mark down to −10.6 eV, and can pull its centre too, which comes out at −4.83 eV, so neither is given as a value.", "The rest of the states lies in shells that aren't named, such as most elements' outer s, or in no orbital, as between the atoms. At the conduction-band bottom it is so large that the named shells are a poor description. Most metals' empty p shells aren't projected on, so their neighbours' counts and shares take in part of that weight."]}, "run_times": {"this_property": ["Our DFT code, r²SCAN+rVV10 single point with density of states (8 atoms, 5×5×5 k-mesh, 10×10×10 k-mesh for the density of states): 21 s on 16 vCPUs (AMD EPYC)."]}}